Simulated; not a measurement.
{"formula": "InBr3", "space_group": "C2/m", "property": "dielectric response", "method": {"name": "r²SCAN perturbation theory for the field, and r²SCAN+rVV10 finite displacements for the vibrations, at 0 K", "program": "dft", "known_error": "In our tests against measurements, in r²SCAN, electronic permittivities of main-group and closed-shell compounds were typically 4% too high (65 crystals), and static ones under 20 were 4% off (85, mostly measured at room temperature)."}, "notes": ["The indices and the reflectance, at normal incidence, hold well below the gap and above the vibrations, and the polarisability is by Clausius and Mossotti's relation. A single permittivity is a mean over directions, and the single index and the reflectance follow from the mean electronic permittivity. The principal indices are listed lowest first, and the birefringence is their spread.", "Tensors have x along a and y in the plane of a and b, and a Born tensor is that of the atom at its site's listed position, with a row for each direction of the field. An element's sites are numbered in the structure's order.", "The listed frequencies are harmonic, at Γ and transverse, with each degenerate set given once. Stability away from Γ wasn't calculated.", "The remaining notes are on the crystal's structure and ground state.", "The gap of a halide in r²SCAN+rVV10 is typically 25 to 35% too narrow, by our tests."], "values": {"static_permittivity": 6.99, "electronic_permittivity": 3.81, "ionic_permittivity": 3.18, "refractive_index": 1.95, "principal_refractive_indices": [1.862, 1.993, 1.996], "birefringence": 0.134, "reflectance_below_the_gap": 0.104, "electronic_polarisability_Å3_per_formula_unit": 14.3, "static_permittivity_tensor": [[8.37, 0, -0.01], [0, 8.38, 0], [-0.01, 0, 4.22]], "electronic_permittivity_tensor": [[3.97, 0, -0.01], [0, 3.98, 0], [-0.01, 0, 3.47]], "born_charges_e": [{"site": "In", "mean": 3.21, "tensor": [[3.64, 0, -0.01], [0, 3.64, 0], [-0.01, 0, 2.34]]}, {"site": "Br1", "mean": -1.07, "tensor": [[-0.72, 0, -0.2], [0, -1.72, 0], [-0.28, 0, -0.78]]}, {"site": "Br2", "mean": -1.07, "tensor": [[-1.46, -0.43, 0.1], [-0.42, -0.96, -0.17], [0.14, -0.26, -0.78]]}], "infrared_active_frequencies_cm-1": [66, 79, 81, 134, 134, 162, 162, 167, 206], "permittivity_that_each_adds": [0.05, 0.63, 0.68, 0.17, 0.16, 0.64, 0.52, 0.1, 0.23], "other_optical_frequencies_cm-1": [55, 58, 60, 84, 102, 102, 110, 113, 168, 168, 196, 197], "highest_polar_longitudinal_frequency_cm-1": 225}, "structure": {"cell": {"a": 6.729, "b": 11.648, "c": 6.683, "beta": 109.16}, "sites": [["In", "4g", 0, 0.1665, 0], ["Br", "4i", 0.2321, 0, 0.2477], ["Br", "8j", 0.2474, 0.173, 0.7556]], "relaxed_in": "r²SCAN+rVV10", "starting_structure": "a measured one from the Crystallography Open Database"}, "ground_state": {"method": "r²SCAN+rVV10", "program": "dft", "energy_above_hull_meV_per_atom": 0, "magnetic_order": "none"}, "notes_on_the_results": {"notes": ["Light that passes straight through the layers has indices of 1.993 and 1.996, which differ by 0.003.", "For a field straight across the layers the static permittivity is 4.22. Of the 3.18 that the ions add to the mean permittivity, 0.68 comes from the vibration at 81 cm⁻¹ (kinetic energy 78% Br and 22% In), 0.64 from that at 162 cm⁻¹ (56% Br and 44% In) and 0.63 from that at 79 cm⁻¹ (79% Br and 21% In). The polar vibrations' mean frequency, weighted by what each adds and taken over inverse squares, is 107 cm⁻¹.", "The lowest optical vibration's kinetic energy is 91% Br, and the highest one's 61% In and 39% Br.", "The structure's symmetry forbids piezoelectricity."]}, "run_times": {"this_property": ["r²SCAN+rVV10 finite-difference Γ-point phonons with their ground state (8 atoms, 36 k-points): 27 s on 16 vCPUs (Intel Xeon).", "r²SCAN DFPT permittivity and Born charges with their ground state (8 atoms, 36 k-points, further k-points of its own for the field's response): 9 s on 16 vCPUs (AMD EPYC).", "Together these used 9.6 vCPU-minutes."]}}